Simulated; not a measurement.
{"formula": "Ba2MgAl2", "space_group": "C2/m", "property": "optical response and colour of a metal", "method": {"name": "r²SCAN", "program": "dft", "known_error": "In our tests on 21 metals, its reflectance near 633 nm missed the measured one by 4 percentage points in the median, but by 19 to 28 in copper, TiN and AuAl₂, and in an earlier test by 38 in VN."}, "notes": ["The spectrum is that of independent particles, without local fields or spin–orbit coupling. The free electrons' damping isn't calculated, but taken as 0.1 eV. The transitions between bands are smeared by 0.1 eV, and their lifetimes, which would smooth peaks and dips, are left out.", "A reflectance is a flat surface's at normal incidence, and the colour is that of its mirror reflection in daylight. They and ε are means over polarisations. The film is free-standing and has that mean ε, and the sunlight is AM1.5G. The sphere is far smaller than the wavelength, and a value for a range is a mean over photon energy.", "The lowest plasmon is taken as the first energy at which ε₁ rises through zero with an ε₂ under 2, or under 5 if that zero is sharp. The strongest peak of energy loss can lie far higher. Over 8 eV ε₁ often grazes zero, so the plasmon can be many eV wide, and another zero could have counted. Its energy hasn't been tested against measurement."], "structure": {"cell": {"a": 11.767, "b": 5.327, "c": 12.001, "beta": 115.68}, "sites": [["Ba", "4i", 0.0907, 0, 0.383], ["Ba", "4i", 0.3134, 0, 0.8267], ["Mg", "4i", 0.359, 0, 0.1364], ["Al", "4i", 0.0786, 0, 0.9477], ["Al", "4i", 0.4008, 0, 0.3968]], "relaxed_in": "r²SCAN", "starting_structure": "a calculated one from the Alexandria database"}, "values": {"unscreened_plasma_energy_of_free_electrons_eV": 2.13, "least_unscreened_plasma_energy_over_polarisations_eV": 1.82, "polarisation_of_plasmon_and_onset": "in the direction in which the crystal conducts best", "lowest_plasmon_eV": 9.62, "interband_onset_eV": null, "reflectance_percent": {"450 nm": 53, "550 nm": 52, "633 nm": 50, "650 nm": 49}, "permittivity_at_633_nm": {"ε1": 0.76, "ε2": 17}, "interband_ε2": {"0.5 eV": 41, "0.75 eV": 30, "1 eV": 27, "1.25 eV": 19, "1.5 eV": 18, "2 eV": 17, "3 eV": 9.3, "5 eV": 3.3}, "colour_CIELAB": {"L*": 77, "a*": -1, "b*": -1, "C*": 1}, "sunlight_absorbed_by_an_opaque_piece_percent": 47, "daylight_through_a_10_nm_film_percent": 28, "width_of_hyperbolic_range_eV": 0.0, "absorption_of_a_small_sphere_in_water_um2_per_um3": {"400 to 700 nm": 20, "700 to 1350 nm": 7.1}, "mean_interband_ε2_from_800_to_2500_nm": 26}, "ground_state": {"method": "r²SCAN", "program": "dft", "energy_above_hull_meV_per_atom": 67, "magnetic_order": "none"}, "notes_on_the_results": {"notes": ["The free electrons' plasma energy is 2.13 eV (2.3 at 23° from a, 2.2 along b and 1.8 at 49° from c). The plasmon is given for light polarised in the direction in which the crystal conducts best. That polarisation's ε₁ first rises through zero at 0.56 eV, but with an ε₂ of 30 that is too damped to count as a plasmon. The lowest zero that is sharp, or has little loss, is the plasmon at 9.62 eV.", "For light polarised in the direction in which the crystal conducts best, the ε₂ of the transitions between bands is already over 1 at 0.3 eV, the lowest energy that is looked at, so no onset is given. A clear window, in which it stays under 1 just above the plasmon, is looked for only where the plasmon lies under 5 eV.", "At 633 nm, by axis, ε is −1.7 + 20i at 39° from a, 1.1 + 20i at 13° from c and 2.8 + 12i along b. Depending on the polarisation, the reflectance runs from 42 to 55%, a contrast of 12 points by the unrounded values.", "The absorption of a small sphere of it in water has no strong, clear peak between 0.5 and 5 eV, but rises to 153 μm² per μm³ by 5 eV. The sphere's plasmon needs ε₁ near −3.5 and a small ε₂.", "From 0.34 eV to 1.35 eV, ε₁ is negative for one polarisation and positive for another, and that is the widest of several such stretches. But to count as hyperbolic it has to be larger in size than ε₂ in both, and no such range is 0.05 eV wide. Within that stretch it comes nearest at 0.62 eV, where ε is −9.6 + 35i along b and 8.4 + 28i nearly perpendicular to the bc plane."]}, "run_times": {"this_property": ["r²SCAN single point with independent-particle optics (10 atoms, 192 k-points, 148 bands, k·p interpolation between the k-points): 45 s on 16 vCPUs (AMD EPYC)."]}}